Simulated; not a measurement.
{"formula": "Sr2CuO2Cl2", "space_group": "I4/mmm", "property": "electric field gradients and quadrupole couplings", "method": {"name": "r²SCAN+U (U = 3 eV on Cu)", "program": "dft", "known_error": "In our tests on 74 crystals, none a known magnet or with a U, 83 quadrupole couplings lay typically 10% from the measured ones, but small ones can be far off, and in four salts with nearly degenerate d orbitals Fe's Mössbauer splittings were mostly 1.6 to 3 times too large."}, "notes": ["The gradients are for atoms at rest. Vzz is the tensor's principal value of largest size. A coupling is the size of eQVzz/h, for the isotope's tabulated quadrupole moment Q (Stone, IAEA, INDC(NDS)-0833, 2021).", "The gradients are those of the magnetic state, whose order, uneven filling of the orbitals or slight distortion can give a site a gradient or an asymmetry that the structure's symmetry forbids. Where it makes a site's atoms differ, the largest is given. An NQR line leaves out the hyperfine field of that order, which would split it.", "The remaining notes are on the crystal's structure and ground state.", "In our tests on ten oxides and oxychlorides of divalent Cu, the gap in r²SCAN with a U missed measured ones by 0.4 eV on average, and was from 1.0 too narrow to 0.4 too wide.", "r²SCAN+U can choose the wrong magnetic order, or give one to a crystal that really has none."], "caution": "The crystal's structure or ground state is in some doubt; see the notes after the results.", "structure": {"cell": {"a": 3.97, "c": 15.723}, "sites": [["Sr", "4e", 0, 0, 0.3933], ["Cu", "2a", 0, 0, 0], ["O", "4c", 0, 0.5, 0], ["Cl", "4e", 0, 0, 0.1821]], "relaxed_in": "r²SCAN+U (U = 3 eV on Cu)", "starting_structure": "a measured one from the Crystallography Open Database"}, "values": {"sites": {"Sr": {"Vzz_1e21_V_per_m2": -0.165, "asymmetry": 0.0, "isotope": "87Sr", "quadrupole_coupling_size_MHz": 1.22, "highest_NQR_line_MHz": 0.203}, "Cu": {"Vzz_1e21_V_per_m2": -9.89, "asymmetry": 0.0, "Vzz_axis": "along c", "isotope": "63Cu", "quadrupole_coupling_size_MHz": 52.6, "highest_NQR_line_MHz": 26.3}, "O": {"Vzz_1e21_V_per_m2": 10.4, "asymmetry": 0.31, "isotope": "17O", "quadrupole_coupling_size_MHz": 6.45, "highest_NQR_line_MHz": 1.9}, "Cl": {"Vzz_1e21_V_per_m2": 0.25, "asymmetry": 0.0, "isotope": "35Cl", "quadrupole_coupling_size_MHz": 0.484, "highest_NQR_line_MHz": 0.242}}}, "ground_state": {"method": "r²SCAN+U", "program": "dft", "energy_above_hull_meV_per_atom": 0, "magnetic_order": "antiferromagnetic"}, "notes_on_the_results": {"notes": ["By Löwdin's projections, Cu's d orbitals hold 9.35 electrons, and dxy + dx²−y² − (dxz + dyz)/2 − dz² is −0.56, with z along the axis of Vzz. These counts move charge from anions to cations, so they compare only between sites with like neighbours, and to about 0.03 electron. A positive imbalance makes Vzz more positive, but uneven p orbitals, which aren't counted, often outweigh it.", "The remaining notes are on the crystal's structure and ground state.", "The electrons with a U may settle in several states, and this is the lowest that a search found in this cell."]}, "run_times": {"this_property": ["r²SCAN+U single point with electric field gradients (14 atoms, 160 k-points, spin-polarised): 50 s on 16 vCPUs (Intel Xeon).", "r²SCAN+U single point (14 atoms, 160 k-points, spin-polarised): 19 s on 16 vCPUs (Intel Xeon).", "Together these used 18 vCPU-minutes."]}}